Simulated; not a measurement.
{"formula": "RuOI2", "space_group": "Immm", "property": "electric field gradients and quadrupole couplings", "method": {"name": "r²SCAN+rVV10", "program": "dft", "known_error": "In our tests on 74 crystals, none a known magnet or with a U, 83 quadrupole couplings lay typically 10% from the measured ones, but small ones can be far off, and in four salts with nearly degenerate d orbitals Fe's Mössbauer splittings were mostly 1.6 to 3 times too large."}, "notes": ["The gradients are for atoms at rest. Vzz is the tensor's principal value of largest size. A coupling is the size of eQVzz/h, for the isotope's tabulated quadrupole moment Q (Stone, IAEA, INDC(NDS)-0833, 2021).", "Spin–orbit coupling is left out, which can move the gradients at and beside I. In our tests it moved some heavy elements' by next to nothing, and Bi's in Bi₂Se₃ by over half.", "The gradients are those of the magnetic state, whose order, uneven filling of the orbitals or slight distortion can give a site a gradient or an asymmetry that the structure's symmetry forbids. Where it makes a site's atoms differ, the largest is given. An NQR line leaves out the hyperfine field of that order, which would split it.", "The remaining notes are on the crystal's structure and ground state.", "Without a U, r²SCAN+rVV10 can turn an insulating oxide or halide with moments into a metal.", "The magnetic orders were compared without spin–orbit coupling, which is strong on Ru, and can change which is lowest.", "r²SCAN+rVV10 can give a metal moments that are too large, or that the real one lacks, and can choose the wrong order."], "caution": "Some of these results are doubtful; see the notes after them.", "values": {"sites": {"Ru": {"Vzz_1e21_V_per_m2": -4.69, "asymmetry": 0.47, "isotope": "101Ru", "quadrupole_coupling_size_MHz": 52.1, "highest_NQR_line_MHz": 15.0}, "O": {"Vzz_1e21_V_per_m2": 3.54, "asymmetry": 0.0, "isotope": "17O", "quadrupole_coupling_size_MHz": 2.19, "highest_NQR_line_MHz": 0.658}, "I": {"Vzz_1e21_V_per_m2": -66.9, "asymmetry": 0.17, "Vzz_axis": "along a", "isotope": "127I", "quadrupole_coupling_size_MHz": 1113, "highest_NQR_line_MHz": 332}}}, "structure": {"cell": {"a": 3.736, "b": 4.002, "c": 13.077}, "sites": [["Ru", "2a", 0, 0, 0], ["O", "2b", 0, 0.5, 0.5], ["I", "4j", 0.5, 0, 0.3587]], "relaxed_in": "r²SCAN+rVV10", "starting_structure": "a calculated one, made by putting other elements into a structure from the Materials Project or the Crystallography Open Database and relaxing it with the learned potential PET-OMat"}, "ground_state": {"method": "r²SCAN+rVV10", "program": "dft", "energy_above_hull_meV_per_atom": 52, "magnetic_order": "antiferromagnetic"}, "notes_on_the_results": {"notes": ["By Löwdin's projections, I's p orbital along the axis of Vzz holds 1.95 electrons, and the two across it 1.57 each on average. These counts move charge from anions to cations, so they compare only between sites with like neighbours, and to about 0.03 electron. In our tests such counts followed large changes of a gradient, but not always those of about 10%.", "At Ru and O, a coarser mesh of k-points may change the gradient by up to a quarter, or by 0.04 × 10²¹ V/m² where it is small.", "The remaining notes are on the crystal's structure and ground state.", "The crystal's relaxation began in space group C2/m with 4 atoms in the primitive cell, and ended within 0.03 Å of the higher symmetry of space group Immm.", "Spin–orbit coupling takes the ground state's density of states at the Fermi level from 0.11 to 0.07 per eV per atom."]}, "run_times": {"this_property": ["r²SCAN+rVV10 single point with electric field gradients, 2 runs (8 atoms, spin-polarised): 3.6 min (2,112 k-points) and 5.3 min (1,056 k-points) on 16 vCPUs.", "r²SCAN+rVV10 single point (8 atoms, 480 k-points, spin-polarised): 2.2 min on 16 vCPUs (Intel Xeon).", "Together these used 3.0 vCPU-hours."]}}